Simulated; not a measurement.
{"material": "amorphous Ca₀.₈Nb₀.₂O₁.₁₁N₀.₁₂ on 4H-SiC", "family": "amorphous insulators on GaN and silicon carbide", "design": {"channel": "4H-SiC", "host": "Ca", "guest": "Nb", "share": 0.2, "nitrogen": 0.1}, "what": "one periodic stack of amorphous Ca₀.₈Nb₀.₂O₁.₁₁N₀.₁₂ and 4H-SiC(0001), with two interfaces", "formula": "Ca36Nb9C120H24N7O60Si120", "method": "Quenched from the melt with the learned potential PET-MAD, and partly relaxed in r²SCAN with the channel's inner planes held. The barriers use this stack's line-up, HSE06 edges for the channel, and dielectric-dependent PBE0 edges for the vibrating glass. The channel is two mirrored halves, whose backs are capped with hydrogen and face each other across a gap.", "check_against_measurements": {"summary": "Barriers for holes were compared with 18 photoemission values from three groups, mostly of simple oxides on GaN. A change of insulator within one group's values was 0.63 eV off, against 1.03 eV for predicting no change, but among the metal oxides alone it was hardly better than predicting no change. Barriers for electrons failed the same check (1.6 eV off, no better than no change), and oxynitrides, the interface's own dipole and the other properties are unchecked.", "properties": {"barrier for holes": {"bar": "missed, with an error in a change of 0.63 eV, where 0.5 was allowed and predicting no change gives 1.03", "least_change_taken_as_resolved": "0.65 eV"}}, "failed": {"barrier for electrons": "an error in a change of 1.63 eV, against a bar of 0.50 and 1.60 for predicting no change"}}, "known_limit": "Against 12 measured cases on GaN and SiC, ten of this method's conduction edges were within about 0.8 eV, as often high as low. MgO's was about 3 eV too low, and that of an oxide of Al and Ti 1.5 eV too high. So a change in the barrier for electrons between insulators was no better than predicting none.", "caveats": ["By our own rule, a cell is partly crystallised if its cations' strongest Bragg peak is over half a perfect crystal's. Glassy ones have 0.15 to 0.4 of it, and some lie between.", "The hybrid's gaps of these glasses can miss those of real films by about 2 eV either way. Silica's is 9.9 eV against a measured 8.9 (Afanas'ev and Stesmans, 2000), and MgO's barriers on GaN are 2.3 eV for holes and 0.1 for electrons, against a measured 1.2 and 2.8 (Supardan and colleagues, 2019)."], "quench_ps": 13.8, "partly_crystallised": false, "strongest_bragg_peak_of_the_cations": 0.28, "barriers_ev": {"electrons": 0.357, "holes": 1.42}, "r2scan_gap_at_one_k_point_ev": 0.993, "largest_force_left_ev_angstrom": 0.05, "structure_from_learned_potential": {"lattice_angstrom": [[9.228, 5.328, 0.0], [-9.228, 5.328, 0.0], [0.0, 0.0, 51.086]], "sites_fractional": [["Si", 0.0007, 0.5029, 0.5288], ["Si", 0.1707, 0.8397, 0.5376], ["Si", 0.0024, 0.9981, 0.5386], ["Si", 0.1705, 0.3347, 0.5357], ["Si", 0.3353, 0.6664, 0.5376], ["Si", 0.3325, 0.1681, 0.5351], ["Si", 0.4992, 0.4982, 0.5381], ["Si", 0.6708, 0.8383, 0.5387], ["Si", 0.4983, 0.9995, 0.5386], ["Si", 0.6653, 0.3312, 0.5362], ["Si", 0.8315, 0.6671, 0.5387], ["Si", 0.8367, 0.1699, 0.5375], ["C", 0.1692, 0.67, 0.5248], ["C", 0.3357, 0.0022, 0.5238], ["C", 0.165, 0.1654, 0.5239], ["C", 0.336, 0.5015, 0.5242], ["C", 0.5014, 0.8348, 0.5254], ["C", 0.5008, 0.3347, 0.524], ["C", 0.6663, 0.6675, 0.5257], ["C", 0.8372, 0.0034, 0.5253], ["C", 0.6675, 0.165, 0.525], ["C", 0.8322, 0.5013, 0.5242], ["C", 0.9994, 0.8314, 0.5251], ["C", 0.0015, 0.3352, 0.5239], ["Si", 0.1681, 0.6684, 0.4867], ["Si", 0.334, 0.0005, 0.4873], ["Si", 0.166, 0.1657, 0.4872], ["Si", 0.335, 0.5007, 0.4874], ["Si", 0.5009, 0.8339, 0.4881], ["Si", 0.4997, 0.3336, 0.4872], ["Si", 0.6664, 0.6673, 0.4882], ["Si", 0.8337, 0.0001, 0.488], ["Si", 0.6658, 0.165, 0.4877], ["Si", 0.8323, 0.5007, 0.4866], ["Si", 0.9996, 0.8335, 0.488], ["Si", 0.9999, 0.3326, 0.4864], ["C", 0.1667, 0.5, 0.4749], ["C", 0.3333, 0.8333, 0.4749], ["C", 0.1667, 1.0, 0.4749], ["C", 0.3333, 0.3333, 0.4749], ["C", 0.5, 0.6667, 0.4749], ["C", 0.5, 0.1667, 0.4749], ["C", 0.6667, 0.5, 0.4749], ["C", 0.8333, 0.8333, 0.4749], ["C", 0.6667, 1.0, 0.4749], ["C", 0.8333, 0.3333, 0.4749], ["C", 0.0, 0.6667, 0.4749], ["C", 0.0, 0.1667, 0.4749], ["Si", 0.1667, 0.5, 0.4379], ["Si", 0.3333, 0.8333, 0.4379], ["Si", 0.1667, 1.0, 0.4379], ["Si", 0.3333, 0.3333, 0.4379], ["Si", 0.5, 0.6667, 0.4379], ["Si", 0.5, 0.1667, 0.4379], ["Si", 0.6667, 0.5, 0.4379], ["Si", 0.8333, 0.8333, 0.4379], ["Si", 0.6667, 1.0, 0.4379], ["Si", 0.8333, 0.3333, 0.4379], ["Si", 0.0, 0.6667, 0.4379], ["Si", 0.0, 0.1667, 0.4379], ["C", 0.1667, 0.6667, 0.4255], ["C", 0.3333, 0.0, 0.4255], ["C", 0.1667, 0.1667, 0.4255], ["C", 0.3333, 0.5, 0.4255], ["C", 0.5, 0.8333, 0.4255], ["C", 0.5, 0.3333, 0.4255], ["C", 0.6667, 0.6667, 0.4255], ["C", 0.8333, 0.0, 0.4255], ["C", 0.6667, 0.1667, 0.4255], ["C", 0.8333, 0.5, 0.4255], ["C", 0.0, 0.8333, 0.4255], ["C", 0.0, 0.3333, 0.4255], ["Si", 0.1667, 0.6667, 0.3886], ["Si", 0.3333, 0.0, 0.3886], ["Si", 0.1667, 0.1667, 0.3886], ["Si", 0.3333, 0.5, 0.3886], ["Si", 0.5, 0.8333, 0.3886], ["Si", 0.5, 0.3333, 0.3886], ["Si", 0.6667, 0.6667, 0.3886], ["Si", 0.8333, 0.0, 0.3886], ["Si", 0.6667, 0.1667, 0.3886], ["Si", 0.8333, 0.5, 0.3886], ["Si", 0.0, 0.8333, 0.3886], ["Si", 0.0, 0.3333, 0.3886], ["C", 1.0, 0.5, 0.3764], ["C", 0.1667, 0.8333, 0.3764], ["C", 0.0, 0.0, 0.3764], ["C", 0.1667, 0.3333, 0.3764], ["C", 0.3333, 0.6667, 0.3764], ["C", 0.3333, 0.1667, 0.3764], ["C", 0.5, 0.5, 0.3764], ["C", 0.6667, 0.8333, 0.3764], ["C", 0.5, 1.0, 0.3764], ["C", 0.6667, 0.3333, 0.3764], ["C", 0.8333, 0.6667, 0.3764], ["C", 0.8333, 0.1667, 0.3764], ["Si", 1.0, 0.5, 0.3393], ["Si", 0.1667, 0.8333, 0.3393], ["Si", 0.0, 0.0, 0.3393], ["Si", 0.1667, 0.3333, 0.3393], ["Si", 0.3333, 0.6667, 0.3393], ["Si", 0.3333, 0.1667, 0.3393], ["Si", 0.5, 0.5, 0.3393], ["Si", 0.6667, 0.8333, 0.3393], ["Si", 0.5, 1.0, 0.3393], ["Si", 0.6667, 0.3333, 0.3393], ["Si", 0.8333, 0.6667, 0.3393], ["Si", 0.8333, 0.1667, 0.3393], ["C", 0.1667, 0.6667, 0.3269], ["C", 0.3333, 0.0, 0.3269], ["C", 0.1667, 0.1667, 0.3269], ["C", 0.3333, 0.5, 0.3269], ["C", 0.5, 0.8333, 0.3269], ["C", 0.5, 0.3333, 0.3269], ["C", 0.6667, 0.6667, 0.3269], ["C", 0.8333, 0.0, 0.3269], ["C", 0.6667, 0.1667, 0.3269], ["C", 0.8333, 0.5, 0.3269], ["C", 0.0, 0.8333, 0.3269], ["C", 0.0, 0.3333, 0.3269], ["H", 0.1667, 0.6667, 0.306], ["H", 0.3333, 0.0, 0.306], ["H", 0.1667, 0.1667, 0.306], ["H", 0.3333, 0.5, 0.306], ["H", 0.5, 0.8333, 0.306], ["H", 0.5, 0.3333, 0.306], ["H", 0.6667, 0.6667, 0.306], ["H", 0.8333, 0.0, 0.306], ["H", 0.6667, 0.1667, 0.306], ["H", 0.8333, 0.5, 0.306], ["H", 0.0, 0.8333, 0.306], ["H", 0.0, 0.3333, 0.306], ["Si", 0.9998, 0.5028, 0.0063], ["Si", 0.1654, 0.8387, 0.9997], ["Si", 0.0017, 0.0042, 0.0015], ["Si", 0.1745, 0.3346, 0.0005], ["Si", 0.3341, 0.6661, 0.9988], ["Si", 0.3328, 0.1637, 1.0], ["Si", 0.5044, 0.5075, 0.999], ["Si", 0.6695, 0.8369, 0.9998], ["Si", 0.4955, 0.9944, 0.9989], ["Si", 0.6683, 0.3373, 0.9975], ["Si", 0.8336, 0.6729, 0.0], ["Si", 0.8327, 0.1689, 0.9987], ["C", 0.1681, 0.6709, 0.0116], ["C", 0.3329, 0.9991, 0.0126], ["C", 0.1691, 0.1675, 0.0133], ["C", 0.3358, 0.5031, 0.0125], ["C", 0.4993, 0.8317, 0.0121], ["C", 0.5009, 0.3356, 0.0108], ["C", 0.6679, 0.6701, 0.0129], ["C", 0.8353, 0.0052, 0.0123], ["C", 0.6653, 0.1677, 0.0109], ["C", 0.8324, 0.502, 0.0123], ["C", 0.001, 0.837, 0.0129], ["C", 0.0024, 0.335, 0.0117], ["Si", 0.1679, 0.6683, 0.0496], ["Si", 0.3334, 0.0001, 0.0492], ["Si", 0.1676, 0.1668, 0.0497], ["Si", 0.3347, 0.501, 0.0491], ["Si", 0.5, 0.8328, 0.0489], ["Si", 0.5001, 0.3335, 0.0484], ["Si", 0.6664, 0.6673, 0.0492], ["Si", 0.8331, 0.0006, 0.0492], ["Si", 0.6657, 0.1663, 0.0483], ["Si", 0.8321, 0.4999, 0.0497], ["Si", 0.0003, 0.8344, 0.0495], ["Si", 0.0001, 0.3328, 0.0497], ["C", 0.1667, 0.5, 0.0615], ["C", 0.3333, 0.8333, 0.0615], ["C", 0.1667, 1.0, 0.0615], ["C", 0.3333, 0.3333, 0.0615], ["C", 0.5, 0.6667, 0.0615], ["C", 0.5, 0.1667, 0.0615], ["C", 0.6667, 0.5, 0.0615], ["C", 0.8333, 0.8333, 0.0615], ["C", 0.6667, 1.0, 0.0615], ["C", 0.8333, 0.3333, 0.0615], ["C", 0.0, 0.6667, 0.0615], ["C", 0.0, 0.1667, 0.0615], ["Si", 0.1667, 0.5, 0.0986], ["Si", 0.3333, 0.8333, 0.0986], ["Si", 0.1667, 1.0, 0.0986], ["Si", 0.3333, 0.3333, 0.0986], ["Si", 0.5, 0.6667, 0.0986], ["Si", 0.5, 0.1667, 0.0986], ["Si", 0.6667, 0.5, 0.0986], ["Si", 0.8333, 0.8333, 0.0986], ["Si", 0.6667, 1.0, 0.0986], ["Si", 0.8333, 0.3333, 0.0986], ["Si", 0.0, 0.6667, 0.0986], ["Si", 0.0, 0.1667, 0.0986], ["C", 0.1667, 0.6667, 0.1109], ["C", 0.3333, 0.0, 0.1109], ["C", 0.1667, 0.1667, 0.1109], ["C", 0.3333, 0.5, 0.1109], ["C", 0.5, 0.8333, 0.1109], ["C", 0.5, 0.3333, 0.1109], ["C", 0.6667, 0.6667, 0.1109], ["C", 0.8333, 0.0, 0.1109], ["C", 0.6667, 0.1667, 0.1109], ["C", 0.8333, 0.5, 0.1109], ["C", 0.0, 0.8333, 0.1109], ["C", 0.0, 0.3333, 0.1109], ["Si", 0.1667, 0.6667, 0.1479], ["Si", 0.3333, 0.0, 0.1479], ["Si", 0.1667, 0.1667, 0.1479], ["Si", 0.3333, 0.5, 0.1479], ["Si", 0.5, 0.8333, 0.1479], ["Si", 0.5, 0.3333, 0.1479], ["Si", 0.6667, 0.6667, 0.1479], ["Si", 0.8333, 0.0, 0.1479], ["Si", 0.6667, 0.1667, 0.1479], ["Si", 0.8333, 0.5, 0.1479], ["Si", 0.0, 0.8333, 0.1479], ["Si", 0.0, 0.3333, 0.1479], ["C", 1.0, 0.5, 0.1601], ["C", 0.1667, 0.8333, 0.1601], ["C", 0.0, 0.0, 0.1601], ["C", 0.1667, 0.3333, 0.1601], ["C", 0.3333, 0.6667, 0.1601], ["C", 0.3333, 0.1667, 0.1601], ["C", 0.5, 0.5, 0.1601], ["C", 0.6667, 0.8333, 0.1601], ["C", 0.5, 1.0, 0.1601], ["C", 0.6667, 0.3333, 0.1601], ["C", 0.8333, 0.6667, 0.1601], ["C", 0.8333, 0.1667, 0.1601], ["Si", 1.0, 0.5, 0.1971], ["Si", 0.1667, 0.8333, 0.1971], ["Si", 0.0, 0.0, 0.1971], ["Si", 0.1667, 0.3333, 0.1971], ["Si", 0.3333, 0.6667, 0.1971], ["Si", 0.3333, 0.1667, 0.1971], ["Si", 0.5, 0.5, 0.1971], ["Si", 0.6667, 0.8333, 0.1971], ["Si", 0.5, 1.0, 0.1971], ["Si", 0.6667, 0.3333, 0.1971], ["Si", 0.8333, 0.6667, 0.1971], ["Si", 0.8333, 0.1667, 0.1971], ["C", 0.1667, 0.6667, 0.2095], ["C", 0.3333, 0.0, 0.2095], ["C", 0.1667, 0.1667, 0.2095], ["C", 0.3333, 0.5, 0.2095], ["C", 0.5, 0.8333, 0.2095], ["C", 0.5, 0.3333, 0.2095], ["C", 0.6667, 0.6667, 0.2095], ["C", 0.8333, 0.0, 0.2095], ["C", 0.6667, 0.1667, 0.2095], ["C", 0.8333, 0.5, 0.2095], ["C", 0.0, 0.8333, 0.2095], ["C", 0.0, 0.3333, 0.2095], ["H", 0.1667, 0.6667, 0.2304], ["H", 0.3333, 0.0, 0.2304], ["H", 0.1667, 0.1667, 0.2304], ["H", 0.3333, 0.5, 0.2304], ["H", 0.5, 0.8333, 0.2304], ["H", 0.5, 0.3333, 0.2304], ["H", 0.6667, 0.6667, 0.2304], ["H", 0.8333, 0.0, 0.2304], ["H", 0.6667, 0.1667, 0.2304], ["H", 0.8333, 0.5, 0.2304], ["H", 0.0, 0.8333, 0.2304], ["H", 0.0, 0.3333, 0.2304], ["O", 0.5734, 0.0315, 0.6777], ["Ca", 0.1713, 0.5539, 0.8864], ["O", 0.1823, 0.3297, 0.9693], ["O", 0.7907, 0.3909, 0.6214], ["O", 0.2495, 0.4337, 0.9153], ["Ca", 0.1523, 0.8596, 0.6621], ["O", 0.902, 0.3964, 0.6692], ["O", 0.1611, 0.8458, 0.9676], ["O", 0.4925, 0.4868, 0.5705], ["Ca", 0.0851, 0.3154, 0.8177], ["O", 0.361, 0.7639, 0.8951], ["O", 0.3292, 0.663, 0.569], ["Ca", 0.272, 0.7304, 0.6064], ["O", 0.491, 0.7908, 0.6293], ["Ca", 0.4046, 0.3786, 0.789], ["N", 0.8719, 0.2734, 0.7945], ["N", 0.1962, 0.1356, 0.9169], ["Ca", 0.6387, 0.1293, 0.8177], ["Ca", 0.124, 0.3796, 0.7554], ["O", 0.1733, 0.0742, 0.6735], ["Nb", 0.6203, 0.9203, 0.6551], ["O", 0.2769, 0.5113, 0.6172], ["Ca", 0.4174, 0.6995, 0.7734], ["O", 0.4598, 0.2145, 0.6165], ["Ca", 0.6813, 0.1854, 0.5939], ["O", 0.6465, 0.9156, 0.9148], ["O", 0.8546, 0.1906, 0.5696], ["Ca", 0.2793, 0.7924, 0.9377], ["O", 0.5267, 0.9468, 0.7894], ["Nb", 0.9617, 0.5347, 0.6407], ["O", 0.6006, 0.0274, 0.8592], ["O", 0.2584, 0.4832, 0.7938], ["Ca", 0.7398, 0.6653, 0.7581], ["O", 0.916, 0.6799, 0.6477], ["Ca", 0.7283, 0.0183, 0.7652], ["O", 0.0578, 0.1993, 0.6194], ["O", 0.1517, 0.7779, 0.7046], ["Ca", 0.6535, 0.4642, 0.5973], ["O", 0.5123, 0.5273, 0.6421], ["O", 0.5042, 0.5488, 0.7608], ["N", 0.1917, 0.8601, 0.5704], ["Ca", 0.3565, 0.3357, 0.9435], ["O", 0.3219, 0.6611, 0.967], ["Ca", 0.7031, 0.5916, 0.6732], ["O", 0.5931, 0.2824, 0.7901], ["Ca", 0.8903, 0.611, 0.9352], ["O", 0.4133, 0.0652, 0.7233], ["Ca", 0.3779, 0.2758, 0.6591], ["Nb", 0.5288, 0.9467, 0.8911], ["Ca", 0.5135, 0.6993, 0.9421], ["O", 0.8421, 0.1803, 0.9668], ["O", 0.5063, 0.5224, 0.9673], ["N", 0.022, 0.095, 0.7376], ["Ca", 0.4481, 0.0744, 0.7657], ["O", 0.6853, 0.1921, 0.7484], ["O", 0.8644, 0.5634, 0.7729], ["Ca", 0.6271, 0.2224, 0.7088], ["O", 0.6787, 0.8478, 0.9684], ["O", 0.1646, 0.6313, 0.6539], ["Ca", 0.4066, 0.8575, 0.7105], ["O", 0.6826, 0.3509, 0.9659], ["O", 0.836, 0.6773, 0.9693], ["O", 0.7138, 0.0716, 0.6301], ["O", 0.3144, 0.1446, 0.9681], ["O", 0.6798, 0.8488, 0.5706], ["Ca", 0.0347, 0.1722, 0.6612], ["Ca", 0.2847, 0.3027, 0.5981], ["O", 0.0001, 0.8456, 0.9242], ["Nb", 0.3587, 0.5673, 0.652], ["O", 0.5857, 0.3502, 0.6789], ["O", 0.1547, 0.9282, 0.7602], ["O", 0.821, 0.6514, 0.5705], ["Nb", 0.1227, 0.2566, 0.8972], ["O", 0.0707, 0.5815, 0.9233], ["Ca", 0.1069, 0.532, 0.6966], ["O", 0.0378, 0.586, 0.6059], ["Ca", 0.003, 0.7932, 0.5958], ["O", 0.4792, 0.9779, 0.9675], ["Ca", 0.0539, 0.395, 0.9462], ["N", 0.4877, 0.0057, 0.573], ["O", 0.7249, 0.6792, 0.7135], ["Ca", 0.05, 0.3818, 0.5951], ["N", 0.1223, 0.3288, 0.8648], ["Ca", 0.5057, 0.6715, 0.593], ["O", 0.1672, 0.3343, 0.5669], ["O", 0.4783, 0.7328, 0.6786], ["Ca", 0.8443, 0.0057, 0.9396], ["Ca", 0.7974, 0.9096, 0.7117], ["O", 0.3259, 0.1707, 0.5674], ["O", 0.268, 0.6187, 0.736], ["Ca", 0.1923, 0.0141, 0.7154], ["Ca", 0.8675, 0.0286, 0.596], ["O", 0.0035, 0.9852, 0.5704], ["Nb", 0.8012, 0.3579, 0.7706], ["N", 0.2529, 0.42, 0.6758], ["O", 0.9512, 0.2153, 0.9146], ["Nb", 0.1361, 0.9968, 0.9434], ["O", 0.4808, 0.0594, 0.9109], ["O", 0.0098, 0.012, 0.9689], ["O", 0.7909, 0.9291, 0.6673], ["O", 0.9564, 0.4294, 0.7412], ["Ca", 0.0753, 0.6788, 0.7466], ["Ca", 0.653, 0.2361, 0.6505], ["Nb", 0.0463, 0.0213, 0.7688], ["O", 0.6725, 0.3376, 0.5673], ["O", 0.5941, 0.8507, 0.7348], ["O", 0.8518, 0.8931, 0.7784], ["Ca", 0.4779, 0.6092, 0.7188], ["Ca", 0.6384, 0.1545, 0.9444], ["O", 0.2424, 0.9196, 0.6209], ["Nb", 0.3411, 0.0286, 0.5894], ["O", 0.1616, 0.1846, 0.7911]]}, "structure_after_r2scan": {"lattice_angstrom": [[9.228, 5.328, 0.0], [-9.228, 5.328, 0.0], [0.0, 0.0, 51.086]], "sites_fractional": [["Si", 0.9996, 0.5006, 0.5292], ["Si", 0.1687, 0.8364, 0.537], ["Si", 0.0008, 0.9956, 0.5382], ["Si", 0.1693, 0.3322, 0.5355], ["Si", 0.3341, 0.6637, 0.5371], ["Si", 0.331, 0.165, 0.5345], ["Si", 0.4981, 0.4949, 0.5376], ["Si", 0.6686, 0.8349, 0.5381], ["Si", 0.4973, 0.9975, 0.5381], ["Si", 0.6653, 0.329, 0.5362], ["Si", 0.83, 0.6643, 0.5384], ["Si", 0.8343, 0.1669, 0.5375], ["C", 0.1681, 0.6674, 0.5244], ["C", 0.3343, 0.9997, 0.5234], ["C", 0.1638, 0.1634, 0.5236], ["C", 0.3348, 0.499, 0.5239], ["C", 0.5001, 0.8326, 0.5251], ["C", 0.5003, 0.3319, 0.5239], ["C", 0.6651, 0.6651, 0.5254], ["C", 0.8356, 0.001, 0.5253], ["C", 0.6666, 0.1632, 0.5248], ["C", 0.8314, 0.4991, 0.5241], ["C", 0.998, 0.8292, 0.5249], ["C", 1.0, 0.3328, 0.524], ["Si", 0.1675, 0.6676, 0.4867], ["Si", 0.3337, 0.0001, 0.4871], ["Si", 0.1659, 0.1655, 0.4871], ["Si", 0.3348, 0.5001, 0.4874], ["Si", 0.5006, 0.8335, 0.488], ["Si", 0.4998, 0.333, 0.4872], ["Si", 0.6663, 0.6668, 0.4881], ["Si", 0.8334, 0.9998, 0.488], ["Si", 0.6657, 0.1647, 0.4877], ["Si", 0.8325, 0.5003, 0.4866], ["Si", 0.9993, 0.833, 0.4879], ["Si", 0.9997, 0.3324, 0.4865], ["C", 0.1667, 0.5, 0.4749], ["C", 0.3333, 0.8333, 0.4749], ["C", 0.1667, 1.0, 0.4749], ["C", 0.3333, 0.3333, 0.4749], ["C", 0.5, 0.6667, 0.4749], ["C", 0.5, 0.1667, 0.4749], ["C", 0.6667, 0.5, 0.4749], ["C", 0.8333, 0.8333, 0.4749], ["C", 0.6667, 1.0, 0.4749], ["C", 0.8333, 0.3333, 0.4749], ["C", 0.0, 0.6667, 0.4749], ["C", 0.0, 0.1667, 0.4749], ["Si", 0.1667, 0.5, 0.4379], ["Si", 0.3333, 0.8333, 0.4379], ["Si", 0.1667, 1.0, 0.4379], ["Si", 0.3333, 0.3333, 0.4379], ["Si", 0.5, 0.6667, 0.4379], ["Si", 0.5, 0.1667, 0.4379], ["Si", 0.6667, 0.5, 0.4379], ["Si", 0.8333, 0.8333, 0.4379], ["Si", 0.6667, 1.0, 0.4379], ["Si", 0.8333, 0.3333, 0.4379], ["Si", 0.0, 0.6667, 0.4379], ["Si", 0.0, 0.1667, 0.4379], ["C", 0.1667, 0.6667, 0.4255], ["C", 0.3333, 0.0, 0.4255], ["C", 0.1667, 0.1667, 0.4255], ["C", 0.3333, 0.5, 0.4255], ["C", 0.5, 0.8333, 0.4255], ["C", 0.5, 0.3333, 0.4255], ["C", 0.6667, 0.6667, 0.4255], ["C", 0.8333, 0.0, 0.4255], ["C", 0.6667, 0.1667, 0.4255], ["C", 0.8333, 0.5, 0.4255], ["C", 0.0, 0.8333, 0.4255], ["C", 0.0, 0.3333, 0.4255], ["Si", 0.1667, 0.6667, 0.3886], ["Si", 0.3333, 0.0, 0.3886], ["Si", 0.1667, 0.1667, 0.3886], ["Si", 0.3333, 0.5, 0.3886], ["Si", 0.5, 0.8333, 0.3886], ["Si", 0.5, 0.3333, 0.3886], ["Si", 0.6667, 0.6667, 0.3886], ["Si", 0.8333, 0.0, 0.3886], ["Si", 0.6667, 0.1667, 0.3886], ["Si", 0.8333, 0.5, 0.3886], ["Si", 0.0, 0.8333, 0.3886], ["Si", 0.0, 0.3333, 0.3886], ["C", 1.0, 0.5, 0.3764], ["C", 0.1667, 0.8333, 0.3764], ["C", 0.0, 0.0, 0.3764], ["C", 0.1667, 0.3333, 0.3764], ["C", 0.3333, 0.6667, 0.3764], ["C", 0.3333, 0.1667, 0.3764], ["C", 0.5, 0.5, 0.3764], ["C", 0.6667, 0.8333, 0.3764], ["C", 0.5, 1.0, 0.3764], ["C", 0.6667, 0.3333, 0.3764], ["C", 0.8333, 0.6667, 0.3764], ["C", 0.8333, 0.1667, 0.3764], ["Si", 1.0, 0.5, 0.3393], ["Si", 0.1667, 0.8333, 0.3393], ["Si", 0.0, 0.0, 0.3393], ["Si", 0.1667, 0.3333, 0.3393], ["Si", 0.3333, 0.6667, 0.3393], ["Si", 0.3333, 0.1667, 0.3393], ["Si", 0.5, 0.5, 0.3393], ["Si", 0.6667, 0.8333, 0.3393], ["Si", 0.5, 1.0, 0.3393], ["Si", 0.6667, 0.3333, 0.3393], ["Si", 0.8333, 0.6667, 0.3393], ["Si", 0.8333, 0.1667, 0.3393], ["C", 0.1667, 0.6667, 0.3269], ["C", 0.3333, 0.0, 0.3269], ["C", 0.1667, 0.1667, 0.3269], ["C", 0.3333, 0.5, 0.3269], ["C", 0.5, 0.8333, 0.3269], ["C", 0.5, 0.3333, 0.3269], ["C", 0.6667, 0.6667, 0.3269], ["C", 0.8333, 0.0, 0.3269], ["C", 0.6667, 0.1667, 0.3269], ["C", 0.8333, 0.5, 0.3269], ["C", 0.0, 0.8333, 0.3269], ["C", 0.0, 0.3333, 0.3269], ["H", 0.1667, 0.6667, 0.306], ["H", 0.3333, 0.0, 0.306], ["H", 0.1667, 0.1667, 0.306], ["H", 0.3333, 0.5, 0.306], ["H", 0.5, 0.8333, 0.306], ["H", 0.5, 0.3333, 0.306], ["H", 0.6667, 0.6667, 0.306], ["H", 0.8333, 0.0, 0.306], ["H", 0.6667, 0.1667, 0.306], ["H", 0.8333, 0.5, 0.306], ["H", 0.0, 0.8333, 0.306], ["H", 0.0, 0.3333, 0.306], ["Si", 0.999, 0.502, 0.0076], ["Si", 0.1667, 0.8382, 0.0011], ["Si", 0.9994, 0.0003, 0.0009], ["Si", 0.172, 0.3328, 0.0003], ["Si", 0.3307, 0.6636, 0.999], ["Si", 0.3323, 0.1622, 0.9997], ["Si", 0.5025, 0.505, 0.9984], ["Si", 0.6656, 0.8335, 0.9997], ["Si", 0.4946, 0.9937, 0.9986], ["Si", 0.6693, 0.3378, 0.9974], ["Si", 0.8343, 0.6728, 0.9994], ["Si", 0.8295, 0.1655, 0.9987], ["C", 0.167, 0.6691, 0.0124], ["C", 0.3343, 0.0001, 0.0129], ["C", 0.1673, 0.1653, 0.0126], ["C", 0.3343, 0.5008, 0.0122], ["C", 0.4972, 0.8304, 0.012], ["C", 0.5004, 0.3344, 0.0103], ["C", 0.667, 0.668, 0.0123], ["C", 0.8333, 0.0022, 0.0119], ["C", 0.6644, 0.167, 0.0107], ["C", 0.832, 0.5022, 0.0122], ["C", 1.0, 0.8355, 0.013], ["C", 0.0002, 0.3333, 0.0114], ["Si", 0.1676, 0.6679, 0.0501], ["Si", 0.3339, 0.0006, 0.0493], ["Si", 0.1674, 0.1662, 0.0493], ["Si", 0.3348, 0.5006, 0.0489], ["Si", 0.4995, 0.8323, 0.0488], ["Si", 0.4998, 0.333, 0.0482], ["Si", 0.6663, 0.667, 0.0489], ["Si", 0.8327, 0.9999, 0.049], ["Si", 0.6652, 0.166, 0.0483], ["Si", 0.832, 0.5001, 0.0498], ["Si", 0.9997, 0.8342, 0.0495], ["Si", 0.9998, 0.3326, 0.0498], ["C", 0.1667, 0.5, 0.0615], ["C", 0.3333, 0.8333, 0.0615], ["C", 0.1667, 1.0, 0.0615], ["C", 0.3333, 0.3333, 0.0615], ["C", 0.5, 0.6667, 0.0615], ["C", 0.5, 0.1667, 0.0615], ["C", 0.6667, 0.5, 0.0615], ["C", 0.8333, 0.8333, 0.0615], ["C", 0.6667, 1.0, 0.0615], ["C", 0.8333, 0.3333, 0.0615], ["C", 0.0, 0.6667, 0.0615], ["C", 0.0, 0.1667, 0.0615], ["Si", 0.1667, 0.5, 0.0986], ["Si", 0.3333, 0.8333, 0.0986], ["Si", 0.1667, 1.0, 0.0986], ["Si", 0.3333, 0.3333, 0.0986], ["Si", 0.5, 0.6667, 0.0986], ["Si", 0.5, 0.1667, 0.0986], ["Si", 0.6667, 0.5, 0.0986], ["Si", 0.8333, 0.8333, 0.0986], ["Si", 0.6667, 1.0, 0.0986], ["Si", 0.8333, 0.3333, 0.0986], ["Si", 0.0, 0.6667, 0.0986], ["Si", 0.0, 0.1667, 0.0986], ["C", 0.1667, 0.6667, 0.1109], ["C", 0.3333, 0.0, 0.1109], ["C", 0.1667, 0.1667, 0.1109], ["C", 0.3333, 0.5, 0.1109], ["C", 0.5, 0.8333, 0.1109], ["C", 0.5, 0.3333, 0.1109], ["C", 0.6667, 0.6667, 0.1109], ["C", 0.8333, 0.0, 0.1109], ["C", 0.6667, 0.1667, 0.1109], ["C", 0.8333, 0.5, 0.1109], ["C", 0.0, 0.8333, 0.1109], ["C", 0.0, 0.3333, 0.1109], ["Si", 0.1667, 0.6667, 0.1479], ["Si", 0.3333, 0.0, 0.1479], ["Si", 0.1667, 0.1667, 0.1479], ["Si", 0.3333, 0.5, 0.1479], ["Si", 0.5, 0.8333, 0.1479], ["Si", 0.5, 0.3333, 0.1479], ["Si", 0.6667, 0.6667, 0.1479], ["Si", 0.8333, 0.0, 0.1479], ["Si", 0.6667, 0.1667, 0.1479], ["Si", 0.8333, 0.5, 0.1479], ["Si", 0.0, 0.8333, 0.1479], ["Si", 0.0, 0.3333, 0.1479], ["C", 1.0, 0.5, 0.1601], ["C", 0.1667, 0.8333, 0.1601], ["C", 0.0, 0.0, 0.1601], ["C", 0.1667, 0.3333, 0.1601], ["C", 0.3333, 0.6667, 0.1601], ["C", 0.3333, 0.1667, 0.1601], ["C", 0.5, 0.5, 0.1601], ["C", 0.6667, 0.8333, 0.1601], ["C", 0.5, 1.0, 0.1601], ["C", 0.6667, 0.3333, 0.1601], ["C", 0.8333, 0.6667, 0.1601], ["C", 0.8333, 0.1667, 0.1601], ["Si", 1.0, 0.5, 0.1971], ["Si", 0.1667, 0.8333, 0.1971], ["Si", 0.0, 0.0, 0.1971], ["Si", 0.1667, 0.3333, 0.1971], ["Si", 0.3333, 0.6667, 0.1971], ["Si", 0.3333, 0.1667, 0.1971], ["Si", 0.5, 0.5, 0.1971], ["Si", 0.6667, 0.8333, 0.1971], ["Si", 0.5, 1.0, 0.1971], ["Si", 0.6667, 0.3333, 0.1971], ["Si", 0.8333, 0.6667, 0.1971], ["Si", 0.8333, 0.1667, 0.1971], ["C", 0.1667, 0.6667, 0.2095], ["C", 0.3333, 0.0, 0.2095], ["C", 0.1667, 0.1667, 0.2095], ["C", 0.3333, 0.5, 0.2095], ["C", 0.5, 0.8333, 0.2095], ["C", 0.5, 0.3333, 0.2095], ["C", 0.6667, 0.6667, 0.2095], ["C", 0.8333, 0.0, 0.2095], ["C", 0.6667, 0.1667, 0.2095], ["C", 0.8333, 0.5, 0.2095], ["C", 0.0, 0.8333, 0.2095], ["C", 0.0, 0.3333, 0.2095], ["H", 0.1667, 0.6667, 0.2304], ["H", 0.3333, 0.0, 0.2304], ["H", 0.1667, 0.1667, 0.2304], ["H", 0.3333, 0.5, 0.2304], ["H", 0.5, 0.8333, 0.2304], ["H", 0.5, 0.3333, 0.2304], ["H", 0.6667, 0.6667, 0.2304], ["H", 0.8333, 0.0, 0.2304], ["H", 0.6667, 0.1667, 0.2304], ["H", 0.8333, 0.5, 0.2304], ["H", 0.0, 0.8333, 0.2304], ["H", 0.0, 0.3333, 0.2304], ["O", 0.5688, 0.0144, 0.6802], ["Ca", 0.166, 0.5396, 0.8864], ["O", 0.1726, 0.3241, 0.969], ["O", 0.7811, 0.3819, 0.623], ["O", 0.2291, 0.415, 0.9147], ["Ca", 0.1572, 0.8469, 0.6612], ["O", 0.9161, 0.3894, 0.6676], ["O", 0.1685, 0.8466, 0.9695], ["O", 0.4912, 0.4812, 0.5698], ["Ca", 0.0559, 0.2824, 0.8181], ["O", 0.3556, 0.7495, 0.9004], ["O", 0.329, 0.6587, 0.5684], ["Ca", 0.2674, 0.7191, 0.606], ["O", 0.4876, 0.7765, 0.6295], ["Ca", 0.3773, 0.3455, 0.7905], ["N", 0.8295, 0.2279, 0.7976], ["N", 0.1826, 0.1219, 0.9171], ["Ca", 0.5981, 0.0827, 0.8197], ["Ca", 0.1026, 0.3423, 0.7551], ["O", 0.1753, 0.0571, 0.6732], ["Nb", 0.6107, 0.9028, 0.6563], ["O", 0.2784, 0.4994, 0.6163], ["Ca", 0.3864, 0.6616, 0.7734], ["O", 0.4462, 0.205, 0.6141], ["Ca", 0.6743, 0.1794, 0.5953], ["O", 0.6548, 0.8635, 0.9106], ["O", 0.8481, 0.1834, 0.5698], ["Ca", 0.2304, 0.7517, 0.9371], ["O", 0.486, 0.9062, 0.7897], ["Nb", 0.9624, 0.5292, 0.6394], ["O", 0.5721, 0.9481, 0.8561], ["O", 0.228, 0.4486, 0.7934], ["Ca", 0.7102, 0.6311, 0.759], ["O", 0.9176, 0.6746, 0.6466], ["Ca", 0.692, 0.9814, 0.7676], ["O", 0.052, 0.1824, 0.6191], ["O", 0.1322, 0.7456, 0.7039], ["Ca", 0.6498, 0.4577, 0.5971], ["O", 0.5174, 0.5167, 0.6417], ["O", 0.4726, 0.5072, 0.7604], ["N", 0.1878, 0.8521, 0.5699], ["Ca", 0.3414, 0.3321, 0.9435], ["O", 0.3105, 0.6535, 0.9672], ["Ca", 0.7031, 0.5753, 0.6736], ["O", 0.5558, 0.2444, 0.7918], ["Ca", 0.8704, 0.5951, 0.9341], ["O", 0.3793, 0.0297, 0.7249], ["Ca", 0.3818, 0.2565, 0.6575], ["Nb", 0.5371, 0.9138, 0.8909], ["Ca", 0.5004, 0.6926, 0.9423], ["O", 0.8347, 0.1726, 0.9666], ["O", 0.5013, 0.5154, 0.9665], ["N", 0.9997, 0.06, 0.7366], ["Ca", 0.4111, 0.0385, 0.7677], ["O", 0.6511, 0.1562, 0.7505], ["O", 0.8282, 0.5241, 0.7734], ["Ca", 0.5866, 0.1929, 0.7118], ["O", 0.6683, 0.8401, 0.9682], ["O", 0.1671, 0.6247, 0.6517], ["Ca", 0.3882, 0.8304, 0.7122], ["O", 0.6909, 0.3573, 0.9658], ["O", 0.8418, 0.68, 0.9685], ["O", 0.7062, 0.0568, 0.6317], ["O", 0.3153, 0.1431, 0.9672], ["O", 0.675, 0.8424, 0.57], ["Ca", 0.0375, 0.1534, 0.6611], ["Ca", 0.2818, 0.2914, 0.5972], ["O", 0.0562, 0.826, 0.9243], ["Nb", 0.3611, 0.552, 0.651], ["O", 0.5857, 0.3328, 0.6794], ["O", 0.1148, 0.8833, 0.7599], ["O", 0.8198, 0.6474, 0.5702], ["Nb", 0.1073, 0.2363, 0.8968], ["O", 0.0386, 0.545, 0.9217], ["Ca", 0.1149, 0.5204, 0.6936], ["O", 0.0313, 0.5698, 0.6045], ["Ca", 0.0008, 0.7892, 0.5954], ["O", 0.4819, 0.9809, 0.9672], ["Ca", 0.0304, 0.3675, 0.9452], ["N", 0.4869, 0.0042, 0.5723], ["O", 0.7046, 0.6521, 0.7142], ["Ca", 0.0457, 0.3648, 0.5957], ["N", 0.1151, 0.3089, 0.864], ["Ca", 0.5028, 0.6642, 0.5921], ["O", 0.1649, 0.3298, 0.5666], ["O", 0.4615, 0.7129, 0.679], ["Ca", 0.8307, 0.9933, 0.9404], ["Ca", 0.7697, 0.8815, 0.7132], ["O", 0.3213, 0.1617, 0.5666], ["O", 0.2423, 0.5821, 0.735], ["Ca", 0.1602, 0.974, 0.715], ["Ca", 0.8584, 0.0165, 0.5953], ["O", 0.0002, 0.9816, 0.5699], ["Nb", 0.7682, 0.3184, 0.7734], ["N", 0.2514, 0.4011, 0.6736], ["O", 0.9324, 0.1902, 0.9133], ["Nb", 0.1412, 0.9904, 0.9447], ["O", 0.5433, 0.072, 0.9056], ["O", 0.0022, 0.9998, 0.9679], ["O", 0.7761, 0.9023, 0.6682], ["O", 0.9263, 0.3848, 0.7457], ["Ca", 0.0407, 0.6331, 0.7462], ["Ca", 0.687, 0.2327, 0.6556], ["Nb", 0.0168, 0.9862, 0.7683], ["O", 0.6746, 0.3333, 0.5675], ["O", 0.565, 0.8144, 0.7363], ["O", 0.8211, 0.8613, 0.7776], ["Ca", 0.4561, 0.5766, 0.7186], ["Ca", 0.6354, 0.1583, 0.9447], ["O", 0.2399, 0.9077, 0.6203], ["Nb", 0.3381, 0.0207, 0.5888], ["O", 0.1343, 0.1524, 0.7898]]}, "definitions": "The barrier for holes is the channel's valence edge less the insulator's, and that for electrons is the insulator's conduction edge less the channel's. By our own rule, the glass's valence edge passes over one filled level for every 20 anions, which in oxides usually puts it 0.2 to 0.7 eV under the highest, and with nitrogen can put it further. Its conduction edge passes over up to as many empty levels that are spread over fewer than ten atoms.", "run_times": ["r²SCAN and HSE06 on the channel's crystal (8 atoms): 8 s on 16 vCPUs (Intel Xeon).", "melt, quench and vibrations of the glass with PET-MAD, 6 runs (112 atoms): 1,343 to 2,165 s each on 4 vCPUs (AMD EPYC, Intel Xeon).", "r²SCAN relaxation of the glass in the DFT code, 6 runs (112 atoms): 249 to 1,914 s each on 16 vCPUs (AMD EPYC, Intel Xeon).", "levels of the glass in the DFT code, once with HSE06 and twice with dielectric-dependent PBE0, 6 runs (112 atoms): 320 to 601 s each on 16 vCPUs (AMD EPYC, Intel Xeon).", "melt and quench of the insulator on the channel with PET-MAD, 10 runs (280 atoms): 1,275 to 2,240 s each on 16 vCPUs (AMD EPYC).", "r²SCAN relaxation of the stack in the DFT code, 10 runs (376 atoms): 302 to 714 s each on 16 vCPUs (AMD EPYC, Intel Xeon)."]}